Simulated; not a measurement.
{"formula": "SrCoP2O7", "space_group": "P2_1/c", "property": "phonon spectrum", "method": {"name": "harmonic phonons by finite displacements in r²SCAN+U", "program": "The DFT code for the forces and phonopy 4.13 for the interpolation, with our own scripts for the force constants and sums", "known_error": "In our tests of r²SCAN on magnetic insulators, mostly with a U, the highest optical frequency at Γ, without any longitudinal shift, was typically 1% from the measured one and at worst 35% (17 crystals), and the entropy, which lacks the spins' part, up to 22% too low (4)."}, "notes": ["The force constants are from frozen waves at 8 distinct wavevectors, on a superlattice that is at least 10 Å across.", "The LO–TO splitting is from Born charges and ε∞ found by perturbation theory with PBEsol+U, on the crystal as relaxed in PBEsol+U, with a U of 3.32 eV on Co, so the longitudinal modes and the highest frequency are less sure than the rest.", "The optical frequencies at Γ are without the shift of the longitudinal modes.", "The sums over the modes are given whether or not the crystal survives to each temperature, and leave out anharmonicity, thermal expansion and the spins' part.", "An instability between the calculated wavevectors could be missed, as could a weak one to a uniform strain.", "The Debye temperature is that of a Debye spectrum with the same mean frequency, and can lie far from the usual one, which rests on the sound waves.", "The dispersion's lines are in the reciprocal axes of the conventional cell, and run from Γ up to the wave that doubles the primitive cell. A point with * is interpolated, which is least sure for the lowest branches, and can make a real mode imaginary. At ζ = 0 the longitudinal modes have their shift for that direction. Only the lowest and the highest modes are listed, and … stands for the rest.", "Wavevectors q are in the reciprocal axes of the conventional cell.", "The remaining notes are on the crystal's structure and ground state.", "In our tests on oxides, the gap in r²SCAN with a U missed measured ones by 0.5 eV on average, and was about as often too wide as too narrow.", "r²SCAN+U can choose the wrong magnetic order, or give one to a crystal that really has none."], "caution": "The crystal's structure or ground state is in some doubt; see the notes after the results.", "structure": {"cell": {"a": 5.337, "b": 8.243, "c": 13.774, "beta": 112.68}, "sites": [["Sr", "4e", 0.0082, 0.1609, 0.2219], ["Co", "4e", 0.2829, 0.6493, 0.6048], ["P", "4e", 0.3344, 0.1996, 0.0193], ["P", "4e", 0.4176, 0.0352, 0.6655], ["O", "4e", 0.1139, 0.1846, 0.9095], ["O", "4e", 0.1935, 0.0601, 0.7053], ["O", "4e", 0.2688, 0.0986, 0.1], ["O", "4e", 0.3198, 0.1135, 0.55], ["O", "4e", 0.3179, 0.6191, 0.7655], ["O", "4e", 0.3775, 0.6668, 0.4733], ["O", "4e", 0.4784, 0.6413, 0.1525]], "relaxed_in": "r²SCAN+U (U = 2.3 eV on Co)", "starting_structure": "a measured one from the Crystallography Open Database"}, "values": {"has_imaginary_modes": false, "highest_frequency_cm-1": 1199, "optical_frequencies_at_gamma_cm-1": [59, 80, 89, 90, 97, 97, 103, 106, 108, 109, 113, 114, 114, 120, 123, 128, 130, 132, 137, 141, 144, 145, 154, 156, 158, 159, 164, 166, 169, 171, 171, 177, 180, 182, 193, 206, 208, 209, 211, 214, 221, 236, 237, 244, 246, 255, 256, 268, 275, 280, 286, 287, 298, 298, 300, 308, 308, 331, 334, 345, 353, 356, 361, 369, 373, 375, 378, 388, 392, 427, 428, 444, 445, 493, 494, 494, 496, 509, 523, 527, 529, 539, 542, 544, 546, 546, 551, 552, 571, 578, 583, 585, 585, 617, 623, 631, 632, 736, 738, 758, 759, 929, 931, 943, 952, 994, 996, 997, 1001, 1032, 1033, 1049, 1050, 1054, 1055, 1069, 1074, 1087, 1088, 1091, 1093, 1094, 1117, 1118, 1145, 1146, 1158, 1167, 1169], "highest_longitudinal_frequency_at_gamma_cm-1": 1199, "frequencies_at_zone_boundary_cm-1": {"q = (0, 0, 1/2)": [38, 38, 45, 45, 65, 65, 93, 93, 103, 103, 109, 109, 113, 113, 119, 119, 121, 121, 135, 135, 136, 136, 138, 138, 154, 154, 156, 156, 162, 162, 167, 167, 171, 171, 177, 177, 190, 190, 207, 207, 216, 216, 220, 220, 237, 237, 243, 243, 262, 262, 279, 279, 284, 284, 291, 291, 300, 300, 308, 308, 333, 333, 349, 349, 361, 361, 370, 370, 376, 376, 390, 390, 428, 428, 444, 444, 494, 494, 496, 496, 525, 525, 532, 532, 542, 542, 543, 543, 549, 549, 567, 567, 580, 580, 586, 586, 620, 620, 632, 632, 740, 740, 758, 758, 937, 937, 952, 952, 995, 995, 1001, 1001, 1038, 1038, 1050, 1050, 1055, 1055, 1075, 1075, 1089, 1089, 1090, 1090, 1114, 1114, 1145, 1145, 1157, 1157, 1168, 1168], "q = (0, 1/2, 0)": [52, 52, 69, 69, 81, 81, 89, 89, 99, 99, 107, 107, 111, 111, 119, 119, 130, 130, 131, 131, 137, 137, 140, 140, 152, 152, 155, 155, 162, 162, 166, 166, 171, 171, 179, 179, 188, 188, 198, 198, 209, 209, 224, 224, 232, 232, 252, 252, 257, 257, 272, 272, 276, 276, 290, 290, 296, 296, 303, 303, 344, 344, 353, 353, 362, 362, 367, 367, 379, 379, 387, 387, 439, 439, 442, 442, 492, 492, 499, 499, 513, 513, 534, 534, 547, 547, 550, 550, 552, 552, 566, 566, 579, 579, 586, 586, 621, 621, 626, 626, 743, 743, 758, 758, 926, 926, 971, 971, 993, 993, 1002, 1002, 1035, 1035, 1052, 1052, 1055, 1055, 1069, 1069, 1087, 1087, 1094, 1094, 1114, 1114, 1125, 1125, 1170, 1170, 1181, 1181], "q = (0, 1/2, 1/2)": [58, 58, 75, 75, 81, 81, 85, 85, 95, 95, 110, 110, 117, 117, 119, 119, 128, 128, 131, 131, 132, 132, 138, 138, 146, 146, 154, 154, 164, 164, 166, 166, 171, 171, 181, 181, 192, 192, 200, 200, 209, 209, 224, 224, 236, 236, 239, 239, 264, 264, 271, 271, 278, 278, 289, 289, 293, 293, 305, 305, 347, 347, 351, 351, 363, 363, 367, 367, 380, 380, 385, 385, 440, 440, 442, 442, 492, 492, 499, 499, 515, 515, 535, 535, 545, 545, 551, 551, 551, 551, 564, 564, 580, 580, 584, 584, 622, 622, 625, 625, 744, 744, 757, 757, 928, 928, 966, 966, 994, 994, 1002, 1002, 1038, 1038, 1054, 1054, 1055, 1055, 1068, 1068, 1088, 1088, 1089, 1089, 1117, 1117, 1125, 1125, 1172, 1172, 1178, 1178], "q = (1/2, 0, 0)": [75, 79, 82, 82, 90, 95, 97, 99, 99, 105, 106, 107, 113, 118, 119, 122, 123, 124, 128, 137, 140, 144, 146, 147, 150, 151, 152, 158, 159, 167, 170, 179, 183, 184, 185, 186, 196, 202, 204, 205, 218, 219, 220, 221, 224, 226, 228, 239, 248, 256, 263, 276, 279, 280, 285, 286, 303, 304, 307, 314, 331, 331, 350, 350, 359, 360, 368, 370, 375, 379, 389, 394, 438, 438, 441, 442, 491, 491, 491, 503, 516, 517, 520, 521, 538, 541, 547, 548, 552, 556, 559, 563, 583, 585, 590, 590, 618, 622, 624, 626, 743, 745, 748, 750, 925, 927, 931, 932, 996, 997, 997, 997, 1035, 1038, 1039, 1040, 1061, 1066, 1069, 1076, 1093, 1094, 1096, 1097, 1118, 1127, 1148, 1160, 1160, 1163, 1189, 1195], "q = (1/2, 0, 1/2)": [78, 78, 82, 82, 89, 89, 101, 101, 103, 103, 111, 111, 115, 115, 123, 123, 125, 125, 126, 126, 141, 141, 149, 149, 150, 150, 155, 155, 165, 165, 170, 170, 180, 180, 186, 186, 192, 192, 213, 213, 215, 215, 224, 224, 226, 226, 229, 229, 254, 254, 270, 270, 278, 278, 288, 288, 299, 299, 313, 313, 336, 336, 344, 344, 365, 365, 366, 366, 375, 375, 391, 391, 439, 439, 441, 441, 490, 490, 498, 498, 517, 517, 520, 520, 541, 541, 545, 545, 554, 554, 562, 562, 584, 584, 590, 590, 620, 620, 626, 626, 744, 744, 749, 749, 928, 928, 929, 929, 996, 996, 997, 997, 1037, 1037, 1040, 1040, 1063, 1063, 1073, 1073, 1092, 1092, 1099, 1099, 1119, 1119, 1158, 1158, 1160, 1160, 1192, 1192], "q = (1/2, 1/2, 0)": [84, 84, 87, 87, 93, 93, 101, 101, 105, 105, 108, 108, 115, 115, 126, 126, 130, 130, 132, 132, 143, 143, 146, 146, 156, 156, 158, 158, 161, 161, 174, 174, 178, 178, 189, 189, 189, 189, 200, 200, 208, 208, 220, 220, 229, 229, 236, 236, 255, 255, 264, 264, 281, 281, 284, 284, 296, 296, 308, 308, 344, 344, 349, 349, 360, 360, 368, 368, 378, 378, 386, 386, 441, 441, 445, 445, 489, 489, 499, 499, 518, 518, 522, 522, 540, 540, 548, 548, 553, 553, 570, 570, 585, 585, 588, 588, 618, 618, 618, 618, 747, 747, 748, 748, 926, 926, 935, 935, 995, 995, 997, 997, 1037, 1037, 1040, 1040, 1063, 1063, 1072, 1072, 1091, 1091, 1098, 1098, 1136, 1136, 1146, 1146, 1167, 1167, 1184, 1184], "q = (1/2, 1/2, 1/2)": [84, 84, 88, 88, 93, 93, 100, 100, 105, 105, 110, 110, 116, 116, 124, 124, 136, 136, 137, 137, 138, 138, 147, 147, 147, 147, 160, 160, 162, 162, 170, 170, 180, 180, 190, 190, 192, 192, 196, 196, 211, 211, 218, 218, 232, 232, 234, 234, 253, 253, 265, 265, 278, 278, 286, 286, 301, 301, 304, 304, 346, 346, 348, 348, 364, 364, 365, 365, 375, 375, 386, 386, 441, 441, 445, 445, 491, 491, 497, 497, 520, 520, 521, 521, 540, 540, 548, 548, 554, 554, 568, 568, 586, 586, 588, 588, 618, 618, 618, 618, 747, 747, 748, 748, 928, 928, 934, 934, 994, 994, 997, 997, 1037, 1037, 1040, 1040, 1067, 1067, 1068, 1068, 1091, 1091, 1098, 1098, 1138, 1138, 1145, 1145, 1168, 1168, 1183, 1183]}, "dispersion_cm-1": {"(ζ, 0, 0)": {"ζ = 0": [0, 0, 0, 59, 80, 89, 90, 97, 97, 103, 106, 108, 109, 113, 114, 115, 121, "…", 1146, 1158, 1163, 1167, 1193], "ζ = 1/4*": [51, 58, 68, 71, 82, 89, 94, 98, 101, 104, 106, 113, 113, 118, 120, "…", 1151, 1156, 1163, 1178, 1194], "ζ = 1/2": [75, 79, 82, 82, 90, 95, 97, 99, 99, 105, 106, 107, 113, 118, 119, 122, "…", 1160, 1160, 1163, 1189, 1195]}, "(0, ζ, 0)": {"ζ = 0": [0, 0, 0, 59, 80, 90, 90, 97, 98, 103, 108, 109, 110, 113, 114, 114, 120, "…", 1145, 1154, 1167, 1169, 1186], "ζ = 1/4*": [28, 37, 56, 65, 82, 83, 86, 93, 100, 100, 105, 109, 112, 115, 118, "…", 1133, 1164, 1169, 1173, 1185], "ζ = 1/2": [52, 52, 69, 69, 81, 81, 89, 89, 99, 99, 107, 107, 111, 111, 119, 119, 130, 130, 131, 131, 137, 137, 140, 140, 152, 152, 155, 155, 162, 162, "…", 1094, 1094, 1114, 1114, 1125, 1125, 1170, 1170, 1181, 1181]}, "(0, 0, ζ)": {"ζ = 0": [0, 0, 0, 59, 80, 89, 90, 97, 97, 103, 106, 108, 109, 113, 114, 115, 123, "…", 1146, 1152, 1158, 1167, 1170], "ζ = 1/4*": [20, 23, 34, 53, 66, 88, 90, 97, 99, 102, 105, 110, 111, 113, 114, "…", 1146, 1154, 1158, 1167, 1169], "ζ = 1/2": [38, 38, 45, 45, 65, 65, 93, 93, 103, 103, 109, 109, 113, 113, 119, 119, 121, 121, 135, 135, 136, 136, 138, 138, 154, 154, 156, 156, 162, 162, "…", 1090, 1090, 1114, 1114, 1145, 1145, 1157, 1157, 1168, 1168]}}, "density_of_states": {"bin_width_cm-1": 100, "percent_of_modes": [6, 23, 14, 11, 6, 12, 3, 3, 0, 6, 9, 6]}, "mean_frequency_cm-1": 476, "mean_frequency_by_element_cm-1": {"Sr": 131, "Co": 198, "P": 642, "O": 517}, "debye_temperature_of_the_mean_frequency_K": 912, "widest_gap_cm-1": 166, "branch_groups": [{"branches": 60, "range_cm-1": [0, 318], "kinetic_energy_percent": {"O": 50, "Sr": 20, "Co": 19, "P": 11}}, {"branches": 12, "range_cm-1": [330, 394], "kinetic_energy_percent": {"O": 83, "P": 12}}, {"branches": 4, "range_cm-1": [427, 446], "kinetic_energy_percent": {"O": 92}}, {"branches": 16, "range_cm-1": [489, 571], "kinetic_energy_percent": {"O": 78, "P": 21}}, {"branches": 4, "range_cm-1": [578, 591], "kinetic_energy_percent": {"O": 79, "P": 20}}, {"branches": 4, "range_cm-1": [617, 634], "kinetic_energy_percent": {"O": 77, "P": 22}}, {"branches": 4, "range_cm-1": [736, 759], "kinetic_energy_percent": {"O": 55, "P": 45}}, {"branches": 4, "range_cm-1": [925, 979], "kinetic_energy_percent": {"O": 78, "P": 22}}, {"branches": 4, "range_cm-1": [993, 1007], "kinetic_energy_percent": {"O": 96}}, {"branches": 20, "range_cm-1": [1032, 1199], "kinetic_energy_percent": {"O": 62, "P": 38}}], "zero_point_energy_meV_per_atom": 88.5, "vibrational_free_energy_meV_per_atom": {"50 K": 88, "100 K": 87, "200 K": 78, "298 K": 63, "600 K": -15, "1000 K": -169}, "vibrational_entropy_J_per_K_mol_atoms": {"50 K": 1.2, "100 K": 4.6, "200 K": 11.7, "298 K": 17.6, "600 K": 31.1, "1000 K": 42.7}, "isochoric_heat_capacity_J_per_K_mol_atoms": {"50 K": 2.9, "100 K": 7.4, "200 K": 13.1, "298 K": 16.6, "600 K": 21.6, "1000 K": 23.6}, "isochoric_specific_heat_at_298_K_J_per_g_K": 0.57, "mean_on_site_force_constant_N_per_m": {"Sr": 107, "Co": 173, "P": 1018, "O": 356}, "rms_displacement_along_one_axis_at_298_K_Å": {"Sr": 0.089, "Co": 0.084, "P": 0.072, "O": 0.096}, "rms_displacement_along_one_axis_at_0_K_Å": {"Sr": 0.041, "Co": 0.043, "P": 0.04, "O": 0.059}, "rms_displacement_by_axis_at_298_K_Å": {"Sr": {"a": 0.079, "b": 0.087, "c": 0.093}, "Co": {"a": 0.086, "b": 0.078, "c": 0.08}, "P": {"a": 0.071, "b": 0.072, "c": 0.072}, "O": {"a": 0.096, "b": 0.094, "c": 0.094}}}, "ground_state": {"method": "r²SCAN+U", "program": "dft", "energy_above_hull_meV_per_atom": 0, "magnetic_order": "antiferromagnetic", "kind_of_order_is_decided_in_this_method": false}, "notes_on_the_results": {"notes": ["The zone's boundary is listed only where a wave doubles the cell. The softest mode there has 34% of its kinetic energy on Sr, 32% on O, 17% on P and 17% on Co, and moves the atoms mostly along b. Sr moves furthest.", "The forces are those of its calculated antiferromagnetic order at 0 K.", "The remaining notes are on the crystal's structure and ground state.", "The magnetic order is undecided, since the lowest states are too close to rank with confidence."]}, "run_times": {"this_property": ["r²SCAN+U single point, 301 runs (spin-polarised): from 63 s (44 atoms, 32 k-points) to 4.2 min (88 atoms, 16 k-points) on 16 vCPUs (AMD EPYC), summing to 13 h.", "PBEsol+U single point, 3 runs (44 atoms, spin-polarised): from 29 s (24 k-points) to 93 s (72 k-points) on 16 vCPUs (AMD EPYC), summing to 2.5 min.", "PBEsol+U search for the lowest filling of the orbitals (44 atoms, 6 k-points, spin-polarised, light settings): 2.6 min on 4 vCPUs (AMD EPYC).", "PBEsol+U relaxation (44 atoms, 24 k-points, spin-polarised, 6 steps): 62 s on 16 vCPUs (AMD EPYC).", "PBEsol+U single point with band energies, 3 runs (44 atoms, 72 k-points, spin-polarised): from 68 s (bands at 8 k-points) to 2.5 min (bands at 52 k-points) on 16 vCPUs (AMD EPYC), summing to 5.6 min.", "PBEsol+U DFPT permittivity and Born charges with their ground state (44 atoms, 24 k-points, spin-polarised): 15 min on 16 vCPUs (AMD EPYC).", "phonopy, phonon spectrum and thermal properties from given force constants (44 atoms): 32 s on 4 vCPUs (Intel Xeon).", "phonopy, phonon density of states from given force constants (44 atoms): 5 s on 4 vCPUs (Intel Xeon).", "phonopy, phonon dispersion from given force constants (44 atoms): 3 s on 4 vCPUs (Intel Xeon).", "Together these used 207 vCPU-hours."]}}